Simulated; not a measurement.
{"formula": "ZnAu2O4", "space_group": "I4_1/a", "property": "Seebeck coefficient against doping and temperature", "of": {"carriers": "electrons"}, "method": {"name": "Boltzmann equation at a constant relaxation time, on HSE06's bands with spin–orbit coupling, as our own script fitted them to its levels and r²SCAN's", "program": "The DFT code and BoltzTraP2 26.3.1", "known_error": "In our only tests with gaps over 1 eV in r²SCAN, on three oxides and TiCoSb, whose gaps reach 2.2 eV, it fell short of all 14 measured coefficients, typically by a third."}, "notes": ["BoltzTraP2 interpolated the bands from 483 k-points that symmetry leaves distinct, and misses further points near the edges by about 2 meV.", "Each mass is that of one parabolic band with as many electrons and the same conductivity or Seebeck coefficient.", "The values without an axis are for grains of all orientations side by side.", "While one sign of carrier conducts, the coefficient depends on how the relaxation time changes with energy, and not on its length. The second set of values has scattering in proportion to the density of states, which in doped crystals missed measurements by more, nearly always falling short, and sometimes had the wrong sign.", "Doping only moves the Fermi level in the static crystal's bands, which is crude at 10²¹ per cm³. Phonon drag and polarons are left out, and whether the crystal can be so doped or so heated isn't calculated.", "The remaining notes are on the crystal's structure and ground state.", "The gap of an oxide of Zn, Cd, In or tetravalent Sn in r²SCAN is often half the real one."], "caution": "Some of these results are doubtful; see the notes after them.", "structure": {"origin_choice": 2, "cell": {"a": 5.663, "c": 10.441}, "sites": [["Au", "8c", 0, 0, 0], ["Zn", "4b", 0, 0.25, 0.625], ["O", "16f", 0.1947, 0.0571, 0.8411]], "relaxed_in": "r²SCAN", "starting_structure": "a guess, made by putting other elements into a structure that a learned potential had relaxed, and scaling its cell"}, "values": {"net_doping_per_cm3": [1e+18, 1e+19, 1e+20, 1e+21], "seebeck_coefficient_microvolt_per_K": {"300 K": [-723, -524, -329, -151], "600 K": [-797, -599, -400, -204], "900 K": [-828, -629, -431, -232]}, "seebeck_coefficient_with_scattering_by_density_of_states_microvolt_per_K": {"300 K": [-647, -449, -254, -91], "600 K": [-768, -569, -373, -191], "900 K": [-822, -624, -426, -234]}, "seebeck_coefficient_by_axis_microvolt_per_K": {"a": {"300 K": [-716, -517, -322, -142], "600 K": [-786, -588, -390, -194], "900 K": [-821, -622, -424, -226]}, "c": {"300 K": [-731, -533, -337, -161], "600 K": [-807, -609, -411, -215], "900 K": [-834, -635, -437, -238]}}, "conductivity_over_relaxation_time_1e18_per_ohm_m_s": {"300 K": [0.011, 0.11, 1.1, 9.1], "600 K": [0.0074, 0.073, 0.73, 6.7], "900 K": [0.0058, 0.058, 0.58, 5.5]}, "conductivity_over_relaxation_time_by_axis_1e18_per_ohm_m_s": {"a": {"300 K": [0.0091, 0.09, 0.88, 7.1], "600 K": [0.0055, 0.055, 0.54, 4.8], "900 K": [0.0042, 0.042, 0.41, 3.8]}, "c": {"300 K": [0.016, 0.16, 1.5, 13], "600 K": [0.011, 0.11, 1.1, 10], "900 K": [0.0092, 0.092, 0.91, 8.7]}}, "fermi_level_above_the_conduction_band_bottom_eV": {"300 K": [-0.16, -0.1, -0.04, 0.04], "600 K": [-0.38, -0.26, -0.14, -0.01], "900 K": [-0.61, -0.43, -0.25, -0.06]}, "conductivity_mass_in_electron_masses": {"300 K": [2.5, 2.5, 2.6, 3.1], "600 K": [3.8, 3.8, 3.9, 4.2], "900 K": [4.8, 4.8, 4.9, 5.2]}, "seebeck_mass_in_electron_masses": {"300 K": [5.9, 5.9, 6.0, 6.2], "600 K": [5.2, 5.2, 5.2, 5.0], "900 K": [4.4, 4.4, 4.4, 4.2]}, "highest_power_factor_over_relaxation_time_1e10_W_per_m_K2_s": {"300 K": 21, "600 K": 28, "900 K": 30}, "doping_at_that_power_factor_per_cm3": {"300 K": 8e+20, "600 K": 1e+21, "900 K": 1e+21}, "seebeck_coefficient_at_that_power_factor_microvolt_per_K": {"300 K": -167, "600 K": -204, "900 K": -232}, "gap_of_these_bands_eV": 2.74}, "ground_state": {"method": "r²SCAN", "program": "dft", "energy_above_hull_meV_per_atom": 49, "magnetic_order": "none"}, "notes_on_the_results": {"notes": ["The bands are r²SCAN's, corrected by a fit to HSE06's own levels at 36 k-points. Near the edges the fit misses a point that is left out of it by about 6 meV, on average.", "The bands have a gap of 2.74 eV, against a gap of 1.66 eV in r²SCAN with spin–orbit coupling.", "Within 0.3 eV of their bottom, the conduction bands have minima at the zone-boundary point k = (0.5, 0, 0.5) (4 valleys), at a point near k = (0.47, 0, 0) (4 valleys, 0.28 eV higher) and at the zone-boundary point k = (0.5, 0.5, 0) (2 valleys, 0.29 eV higher). Here k is in the reciprocal axes of the conventional cell. Valleys with a barrier of under 15 meV between them count as one.", "The highest power factor is sought among the dopings of 10¹⁷ to 10²¹ per cm³ that give the coefficient the carriers' own sign, and leave the Fermi level within 0.5 eV of the gap. At 600 and 900 K it is still rising at one of those limits.", "The remaining notes are on the crystal's structure and ground state.", "The crystal lies 49 meV per atom above another structure of this formula, one from our own calculations in space group C2/m."]}, "run_times": {"this_property": ["r²SCAN+SOC single point with band energies, 9 runs (14 atoms, 4×4×4 k-mesh): from 4 s (bands at 6 k-points) to 58 s (bands at 101 k-points) on 16 vCPUs, summing to 4.4 min.", "Gaussian-process model of a hybrid's correction to the bands, 3 runs: 1 to 2 s each on 4 vCPUs (AMD EPYC), summing to 5 s.", "HSE06+SOC single point with band energies, 2 runs (14 atoms, 3×3×3 k-mesh, light settings): 2.2 min (bands at 18 k-points) and 2.3 min (bands at 12 k-points) on 16 vCPUs (Intel Xeon).", "BoltzTraP2, band interpolation and Boltzmann transport (14 atoms, 10 bands, 483 irreducible k-points): 6 s on 4 vCPUs (AMD EPYC).", "BoltzTraP2, band interpolation and search for valleys (14 atoms, 10 bands, 483 irreducible k-points): 4 s on 4 vCPUs (AMD EPYC).", "Together these used 2.4 vCPU-hours."]}}